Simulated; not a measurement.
{"formula": "Ni2Pt", "space_group": "Cmcm", "property": "magnetic moments under pressure", "method": {"name": "r²SCAN, from cells of slightly less and more volume with the shape and atoms relaxed, at 0 K", "program": "dft", "known_error": "In our tests of r²SCAN on three strongly magnetic metals, the net moment's fall with pressure was within 12% of the measured one in two of them, but three times too small in YFe₂, and in 29 crystals whose d ln m/d ln V was 1 or more, another meta-GGA found no magnetic order in half, and typically differed by a factor of two in the rest."}, "notes": ["The values leave out spin–orbit coupling.", "The remaining notes are on the crystal's structure and ground state.", "r²SCAN can give a metal moments that are too large, or that the real one lacks, and can choose the wrong order."], "structure": {"cell": {"a": 3.616, "b": 11.018, "c": 3.703}, "sites": [["Ni", "4c", 0, 0.0881, 0.25], ["Ni", "4c", 0, 0.749, 0.25], ["Pt", "4c", 0, 0.4113, 0.25]], "relaxed_in": "r²SCAN", "starting_structure": "a calculated one from the Alexandria database"}, "values": {"log_moment_slope_with_log_volume": 0.79, "hydrostatic_bulk_modulus_GPa": 228}, "ground_state": {"method": "r²SCAN", "program": "dft", "energy_above_hull_meV_per_atom": 7, "magnetic_order": "ferromagnetic"}, "notes_on_the_results": {"notes": ["With 2% less and more volume (steps of 0.02 in ln V), and the shape and atoms relaxed, in the same magnetic order, the pressure changes by +4.79 and −4.32 GPa, which is a bulk modulus of 228 GPa. Each 1% of volume changes a by 0.37%, b by 0.33% and c by 0.30%.", "The integral of the spin density's size, which is 0.78 μB per atom, changes by −1.60% when squeezed and by +1.55% when stretched, so d ln m/d ln V is 0.79. The net moment changes by −0.026 and +0.025 μB per formula unit."]}, "run_times": {"this_property": ["r²SCAN relaxation in a fixed cell, 6 runs (6 atoms, 1,200 k-points, spin-polarised): from 16 s (1 step) to 29 s (3 steps) on 16 vCPUs (AMD EPYC), summing to 2.2 min."]}}